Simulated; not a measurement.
{"formula": "Ca3Ni4Ge2", "space_group": "C2/m", "property": "relaxed structure and formation energy", "method": {"name": "r²SCAN", "program": "dft", "known_error": "On alloys and other crystals with few anions or none in our tests, it missed measured formation enthalpies by 0.05 eV per atom and volumes by 1.5% on average. Its competing phases and elements may have used any of our builds. Put on one zero, their energies agreed within 0.13 meV per atom in nine of ten, but about one magnetic run in fifty ended in another state."}, "notes": ["A learned potential took the relaxation's first steps, and DFT finished it. No distortion of lower symmetry was looked for, except any that an order of spins or orbitals brings, so the crystal may be unstable against one.", "The hull is built from a list of measured and predicted phases of these elements, in the same method. Most of those were relaxed by a learned potential and then loosely by DFT, which in a few left the potential's cell as it was.", "In our tests the cohesive energies of 22 transition metals missed by 0.4 eV per atom on average, and a compound carries its elements' errors in proportion.", "The states at the Fermi level are averaged over about 0.1 eV.", "A label such as Ca1 counts that element's sites, in the structure's order.", "The formation energy is relative to fcc Ca, ferromagnetic fcc Ni and diamond Ge.", "Our list of phases has no other structure of this formula, so none was compared."], "values": {"formation_energy_eV_per_atom": -0.435, "energy_above_hull_meV_per_atom": 18, "cohesive_energy_eV_per_atom": 4.06, "band_gap_eV": 0.0, "states_at_fermi_level_per_eV_per_atom": 0.5, "unenhanced_sommerfeld_coefficient_mJ_per_K2_per_mol_of_atoms": 1.17, "density_g_per_cm3": 5.07, "volume_Å3_per_atom": 18.21, "magnetic_order": "none", "dimensions_of_bonding": 3, "is_polar": false, "nearest_neighbours_Å": {"Ni–Ge": 2.37, "Ca–Ni": 2.87}, "neighbours": {"Ca1": "8 Ni (2 at 2.87, 4 at 3.14 and 2 at 3.26 Å), 6 Ge (2 at 3.32 and 4 at 3.51 Å) and 4 Ca at 3.68 Å", "Ca2": "6 Ni at 2.95 to 2.98 Å, 4 Ge (1 at 3.07, 1 at 3.12 and 2 at 3.34 Å) and 5 Ca (1 at 3.41, 2 at 3.53 and 2 at 3.68 Å)", "Ni1": "2 Ge at 2.41 Å, 2 Ni at 2.48 and 2.61 Å and 6 Ca at 2.95 to 3.26 Å", "Ni2": "3 Ge (2 at 2.37 and 1 at 2.39 Å), 3 Ni at 2.48 Å and 4 Ca (1 at 2.87, 1 at 2.96 and 2 at 3.14 Å)", "Ge": "5 Ni (2 at 2.37, 1 at 2.39 and 2 at 2.41 Å) and 7 Ca at 3.07 to 3.51 Å [distorted icosahedron]"}, "lowest_mixture_of_other_formulas": [{"formula": "Ca4Ni4Ge3", "space_group": "Cmcm", "share_of_atoms": 0.797, "formation_energy_eV_per_atom": -0.534, "structure_is_from": "the Materials Project"}, {"formula": "Ca2Ni7", "space_group": "R-3m", "share_of_atoms": 0.174, "formation_energy_eV_per_atom": -0.105, "structure_is_from": "the Materials Project"}, {"formula": "CaNi4Ge", "space_group": "Cmmm", "share_of_atoms": 0.029, "formation_energy_eV_per_atom": -0.305, "structure_is_by_analogy": true}], "energy_above_that_mixture_meV_per_atom": 18}, "structure": {"cell": {"a": 10.197, "b": 4.077, "c": 8.093, "beta": 103.13}, "sites": [["Ca", "2a", 0, 0, 0], ["Ca", "4i", 0.3799, 0, 0.6163], ["Ni", "4i", 0.0931, 0, 0.6408], ["Ni", "4i", 0.2594, 0, 0.9167], ["Ge", "4i", 0.3176, 0, 0.22]], "relaxed_in": "r²SCAN", "before_relaxation": {"source": "a calculated one from the Alexandria database", "space_group": "C2/m", "cell": {"a": 10.324, "b": 4.085, "c": 8.169, "beta": 102.32}, "sites": [["Ca", "2a", 0, 0, 0], ["Ca", "4i", 0.3783, 0, 0.6169], ["Ni", "4i", 0.0899, 0, 0.6377], ["Ni", "4i", 0.2594, 0, 0.9152], ["Ge", "4i", 0.3202, 0, 0.2182]]}}, "notes_on_the_results": {"notes": ["The relaxed crystal is itself among the listed phases, one from Alexandria.", "No lower state came from starting with parallel or opposed spins."]}, "run_times": {"relaxation_and_ground_state": ["The learned potential PET-OMat, first guess at the structure, which DFT may not use (9 atoms): 13 s on 4 vCPUs (AMD EPYC).", "r²SCAN single point, 3 runs (9 atoms): from 14 s (60 k-points, spin-polarised) to 16 s (200 k-points, light settings) on 4 vCPUs (AMD EPYC), summing to 45 s.", "r²SCAN single point, 9 runs: from 7 s (9 atoms, 200 k-points, spin-polarised, light settings) to 16 s (18 atoms, 120 k-points, spin-polarised, light settings) on 16 vCPUs (AMD EPYC), summing to 1.7 min.", "r²SCAN relaxation (9 atoms, 240 k-points, 6 steps): 12 s on 16 vCPUs (AMD EPYC).", "r²SCAN single point with band energies (9 atoms, 300 k-points, bands at 369 k-points): 14 s on 16 vCPUs (AMD EPYC).", "Together these used 38 vCPU-minutes."]}}